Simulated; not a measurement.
{"property": "formation energy and charge levels of a defect in a 2D semiconductor or insulator", "host": "monolayer h-BN (honeycomb)", "formula": "BN", "defect": "La on a site of N", "symbol": "La_N", "series": ["Atoms on a site of N, in monolayer h-BN, with what is put in changing", "Monolayers with La on the site of an anion, with the host changing"], "method": "Plane-wave PAW DFT in our DFT code, on a free-standing monolayer that repeats only in its plane, with no symmetry and no vibrations. r²SCAN+rVV10 made 111 rough relaxations in a cell of 50 sites at one k-point, from different sites, remade bonds, random moves and net spins, and from the lowest neutral shapes among 120 relaxations in a learned potential. The search had no starts from the learned potential PET-MAD. In 3,051 other cases its starts gave a neutral form over 0.1 eV (4% of a typical gap) below the other first starts' in 1.0%, and such a form of another defect in 2.4%. That test covered only neutral states. r²SCAN+rVV10 relaxed the lowest few at each charge in the main cell of 162 sites at Γ, and HSE06, which has no dispersion here, relaxed the lowest few of those, and each charge's shape at the next. r²SCAN+rVV10 also tried HSE06's lowest. rev-vdW-DF2 relaxed only r²SCAN+rVV10's lowest, or failing that HSE06's. Each of these three functionals has its own lattice, which is held. Forces were brought under 0.025 eV/Å. The charges from −2 to +2 were tried. The screened hybrid is a single point on HSE06's structure. It is r²SCAN with a share of exact exchange that follows the sheet's calculated screening, from 18% at short range to 100% at long range. Spin–orbit coupling is only in the values that name it, which are single points with any moment along the normal. Each listed charge's lowest state in the main cell was tested by our DFT code's search for lower electronic states. A charged cell is corrected to a lone defect by our own form of the dielectric-slab correction (after Komsa and others, Phys. Rev. X 4, 031044), with r²SCAN+rVV10's static polarisabilities and the far atoms' potentials. The large cell has 288 sites.", "lab_check_and_known_error": "This kind missed its lab check for levels, sites and ionisation energies, and passed it for the type of doping. The levels were measured by tunnelling in Mo and W dichalcogenides on substrates, while these sheets are free, and are themselves uncertain by 0.1 to 0.35 eV. With spin–orbit shifts added, HSE06's one-electron levels missed 21 measured depths by 0.30 eV on average (14% of the gap, against a mark of 10%), mostly by being shallower, and ordered 87% of clearly different pairs rightly. Its charge transition levels missed 12 by 0.29 eV (15%), the screened hybrid's by 0.27 (14%), and both ordered only 55% rightly. HSE06 had the measured type of doping in 24 of 26 cases, and the site, shape or spin in 10 of 14, some of them measured on thicker crystals, and two hosts' ionisation energies missed by 3% on average. Before doubtful measurements were set aside those were 25 of 29, 10 of 15 and, for three hosts, 6%. No formation energy was checked against a measurement. In r²SCAN+rVV10, and mostly in Mo and W dichalcogenides, a cell about twice as large moved formation energies and levels by 0.02 eV on average (under 1% of the mean energy or gap), though a shallow carrier's can move by 0.2. In that functional VASP repeated 49 formation energies to 0.02 eV on average (0.7% of their mean size), and 99 levels to under 0.01 eV (0.3% of the gap). In 59 cases from across this kind, a search with three times the starts found an HSE06 state that was over 0.1 eV lower (4% of a typical gap) at 10 of 195 charges, by up to 0.85 eV, though at none in a Mo or W dichalcogenide.", "definitions": "A defect counts as named while its guests stay near their sites and no other atom leaves its own by most of a bond. Other defects of the same atoms, such as swaps, weren't searched in full. Charge transition levels are thermodynamic, between the lowest shapes and spins found at each charge, and include the weakly screened energy of charging a sheet in vacuum. Of the band gaps, only the screened hybrid's and G₀W₀'s have that energy too, so a level just beyond another method's edge (a negative depth) can be inside a free sheet's gap. The screened hybrid's depths can be a few tenths of an eV too large, as its gap is mostly wider than G₀W₀'s and lacks spin–orbit coupling. A substrate or a dielectric would narrow the gap, and make donors and acceptors shallower. A carrier spreads over the cell if its mean weight on the outer half of the atoms is over 60% of that on all. A charge that is only such a carrier isn't counted, and a method that doesn't hold a charge has no value for its levels. A defect that is positive at mid-gap acts as a donor, and one that is negative as an acceptor, while a neutral one may still be a deep trap. There two charges are given where a level lies within 0.1 eV, and a neutral defect's spread carrier counts as given up. The screening length is 2π times the in-plane polarisability. One-electron levels are Kohn–Sham eigenvalues above that method's valence band, aligned by the far atoms with no charge correction. They're among the ten bands on either side of the last filled one, less those that spread over the cell. Without spin or spin–orbit coupling each holds two electrons. HSE06's solid reservoirs have r²SCAN+rVV10's cells, which are scaled to its own minimum unless they hold layers, chains or molecules. In a limit that is rich in one of the host's elements, the monolayer sets the other's, and no further compound is considered. A method in which the monolayer is unstable against its elements has no such limits. Heights count from the bent sheet, and nearest atoms are in Å from the defect's middle, with z along the normal. Moments are Hirshfeld's. A small v is a vacancy.", "notes": ["The bottom of this sheet's conduction band is a weakly bound state near the vacuum level, so depths from it are less sure.", "In HSE06 and r²SCAN+rVV10 neutral La_N is metastable, since the same atoms are lower as another defect, which is described at the end. No barrier between them was calculated, and no other neutral value is of that form.", "At the charge -2, HSE06 didn't hold a further electron at the defect."], "host_values": {"lattice_constants_Å": {"HSE06": [2.495], "r²SCAN+rVV10": [2.499], "rev-vdW-DF2": [2.509]}, "bonds_in_HSE06_Å": {"B–N": [1.44]}, "band_gap_eV": {"HSE06": 5.67, "screened hybrid": 7.72, "r²SCAN+rVV10": 5.21, "rev-vdW-DF2": 4.36, "r²SCAN+rVV10 with spin–orbit coupling": 5.21, "G₀W₀ from r²SCAN, on HSE06's structure": 7.34}, "valence_band_from_the_vacuum_eV": {"HSE06": -6.57, "screened hybrid": -7.85, "r²SCAN+rVV10": -6.04, "rev-vdW-DF2": -5.97, "r²SCAN+rVV10 with spin–orbit coupling": -6.04}, "static_screening_length_in_r²SCAN+rVV10_Å": 8.6, "formation_energy_eV_per_formula_unit": {"HSE06": -2.67, "r²SCAN+rVV10": -2.69, "rev-vdW-DF2": -2.55}}, "formation_energy_when_neutral_eV": {"caution": "Some of these results are doubtful; see the notes after them.", "from double-hcp La and N₂ gas": {"HSE06": 9.11, "r²SCAN+rVV10": 9.19, "rev-vdW-DF2": 8.82, "r²SCAN+rVV10 in the large cell": 9.16}, "on the two limits": "They are lower bounds, since a guest's own compounds with the host's elements may form first, which can raise them by several eV.", "B-rich, with La from double-hcp La": {"HSE06": 6.44, "r²SCAN+rVV10": 6.5, "rev-vdW-DF2": 6.27}, "N-rich, with La from double-hcp La": {"HSE06": 9.11, "r²SCAN+rVV10": 9.19, "rev-vdW-DF2": 8.82}, "notes_on_the_results": {"caution": ["At the charge 0 the same atoms were 0.9 eV lower as another defect, in HSE06, which isn't counted."]}}, "charge_with_the_Fermi_level_at_mid_gap": {"HSE06": "0", "screened hybrid": "0", "r²SCAN+rVV10": "0", "rev-vdW-DF2": "0"}, "charges_stable_within_the_gap": {"HSE06": [1, 0, -1], "screened hybrid": [2, 1, 0, -1]}, "charge_transition_levels": [{"transition": "(+2/+1)", "caution": "Some of these results are doubtful; see the notes after them.", "from_the_vacuum_eV": {"HSE06": -6.83, "screened hybrid": -6.95, "r²SCAN+rVV10": -6.82, "rev-vdW-DF2": -6.89, "r²SCAN+rVV10 with spin–orbit coupling": -6.82, "r²SCAN+rVV10 in the large cell": -6.82}, "above_the_valence_band_eV": {"HSE06": -0.26, "screened hybrid": 0.89, "r²SCAN+rVV10": -0.77, "rev-vdW-DF2": -0.92, "r²SCAN+rVV10 with spin–orbit coupling": -0.78, "r²SCAN+rVV10 in the large cell": -0.77}, "below_the_conduction_band_eV": {"HSE06": 5.93, "screened hybrid": 6.83, "r²SCAN+rVV10": 5.98, "rev-vdW-DF2": 5.28, "r²SCAN+rVV10 with spin–orbit coupling": 5.98, "r²SCAN+rVV10 in the large cell": 5.98}, "notes_on_the_results": {"caution": ["At the charge +2 the same atoms were 0.2 eV lower as another defect, in r²SCAN+rVV10's rough search, though against the neutral state the counted one then gained most of that in the main cell."]}}, {"transition": "(+1/0)", "caution": "Some of these results are doubtful; see the notes after them.", "from_the_vacuum_eV": {"HSE06": -4.4, "screened hybrid": -4.36, "r²SCAN+rVV10": -4.31, "rev-vdW-DF2": -4.64, "r²SCAN+rVV10 with spin–orbit coupling": -4.31, "r²SCAN+rVV10 in the large cell": -4.32}, "above_the_valence_band_eV": {"HSE06": 2.17, "screened hybrid": 3.49, "r²SCAN+rVV10": 1.73, "rev-vdW-DF2": 1.33, "r²SCAN+rVV10 with spin–orbit coupling": 1.73, "r²SCAN+rVV10 in the large cell": 1.72}, "below_the_conduction_band_eV": {"HSE06": 3.5, "screened hybrid": 4.23, "r²SCAN+rVV10": 3.48, "rev-vdW-DF2": 3.03, "r²SCAN+rVV10 with spin–orbit coupling": 3.48, "r²SCAN+rVV10 in the large cell": 3.48}, "notes_on_the_results": {"caution": ["At the charge 0 the same atoms were 0.9 eV lower as another defect, in HSE06, which isn't counted."]}}, {"transition": "(0/-1)", "caution": "Some of these results are doubtful; see the notes after them.", "from_the_vacuum_eV": {"HSE06": -1.62, "screened hybrid": -1.68, "r²SCAN+rVV10": -1.69, "rev-vdW-DF2": -1.94, "r²SCAN+rVV10 with spin–orbit coupling": -1.69, "r²SCAN+rVV10 in the large cell": -1.72}, "above_the_valence_band_eV": {"HSE06": 4.95, "screened hybrid": 6.17, "r²SCAN+rVV10": 4.35, "rev-vdW-DF2": 4.04, "r²SCAN+rVV10 with spin–orbit coupling": 4.35, "r²SCAN+rVV10 in the large cell": 4.32}, "below_the_conduction_band_eV": {"HSE06": 0.72, "screened hybrid": 1.55, "r²SCAN+rVV10": 0.85, "rev-vdW-DF2": 0.33, "r²SCAN+rVV10 with spin–orbit coupling": 0.85, "r²SCAN+rVV10 in the large cell": 0.89}, "notes_on_the_results": {"caution": ["In HSE06, the screened hybrid, r²SCAN+rVV10, rev-vdW-DF2 and r²SCAN+rVV10 with spin–orbit coupling electrons reach far into the cell's vacuum, so that state may not be bound. At the charge 0 the same atoms were 0.9 eV lower as another defect, in HSE06, which isn't counted."]}}], "agreement_of_the_methods": "HSE06, r²SCAN+rVV10 and rev-vdW-DF2 agree on the sign of the formation energy from the elements, and span 0.37 eV, or 4% of the largest. HSE06, screened hybrid, r²SCAN+rVV10 and rev-vdW-DF2 agree on its charge at mid-gap. From the vacuum, the 4 functionals' (+2/+1) levels span 0.13 eV, or 2% of HSE06's gap. From the vacuum, the 4 functionals' (+1/0) levels span 0.33 eV, or 6% of HSE06's gap. From the vacuum, the 4 functionals' (0/-1) levels span 0.32 eV, or 6% of HSE06's gap.", "states": [{"charge": 2, "method": "HSE06", "net_spin_μB": 0, "structure": "One La lies 1.97 Å along the normal and 0.74 Å sideways from a site of N, with 5 B at 2.33, 2.62 (×2) and 3.18 (×2) Å and 4 N at 2.86 (×2) and 2.91 (×2) Å. Around a taken site of N, B–B has closed from 2.50 to 2.16 Å. The sheet bends by 0.5 Å across the cell.", "Bader_charges_e": ["La +1.56"], "one_electron_levels_in_the_gap_eV": {"HSE06": ["2.16: up, empty, 43% on B, 40% on La, 17% on N", "2.22: up, empty, 56% on La, 28% on B, 16% on N", "2.81: up, empty, 66% on La, 20% on B, 14% on N", "2.87: up, empty, 80% on La, 11% on N, 9% on B", "3.11: up, empty, 79% on La, 11% on B, 10% on N", "3.31: up, empty, 80% on La, 14% on B, 6% on N", "3.45 (×2): up, empty, 93% on La", "3.68 (×2): up, empty, 92% on La, 6% on B", "2.16: down, empty, 43% on B, 40% on La, 17% on N", "2.22: down, empty, 56% on La, 28% on B, 16% on N", "2.81: down, empty, 66% on La, 20% on B, 14% on N", "2.87: down, empty, 80% on La, 11% on N, 9% on B", "3.11: down, empty, 79% on La, 11% on B, 10% on N", "3.31: down, empty, 80% on La, 14% on B, 6% on N", "3.45 (×2): down, empty, 93% on La", "3.68 (×2): down, empty, 92% on La, 6% on B"], "r²SCAN+rVV10 with spin–orbit coupling": ["1.28 (×2): empty", "1.35 (×2): empty", "1.48 (×2): empty", "1.59 (×2): empty", "1.65 (×2): empty", "1.75 (×2): empty", "1.78 (×2): empty", "1.88 (×2): empty", "1.98 (×2): empty", "2.48 (×2): empty"]}, "charge_correction_eV": 3.85, "nearest_atoms": ["La -0.32 0.18 1.95", "B 0.51 -1.54 0.15", "B 1.59 0.33 0.15", "B -1.01 0.59 -0.24", "N 1.47 1.81 0.34", "N -0.83 -2.18 0.34", "N 1.61 -2.34 -0.16", "N 2.83 -0.23 -0.16", "N -0.97 1.99 -0.17", "N -2.21 -0.15 -0.17", "B 0.30 2.67 0.06", "B -2.16 -1.59 0.06", "B 2.89 -1.66 -0.25"], "next_states_found": [{"higher_by_eV": {"HSE06": 0.08}, "net_spin_μB": 0, "structure": "One La lies 2.17 Å along the normal and 0.97 Å sideways from a site of N, with 4 B at 2.38, 2.60, 2.89 and 3.24 Å and 2 N at 2.65 and 2.67 Å. The sheet bends by 0.6 Å across the cell."}, {"higher_by_eV": {"HSE06": 0.22}, "net_spin_μB": 2, "structure": "One La lies 2.14 Å along the normal and 0.47 Å sideways from a site of N, with 4 B at 2.51 (×2), 2.76 and 3.27 Å and 2 N at 2.98 Å. The sheet bends by 0.4 Å across the cell."}]}, {"charge": 1, "method": "HSE06", "net_spin_μB": 1, "structure": "One La lies 2.12 Å along the normal and 1.03 Å sideways from a site of N, with 5 B at 2.44, 2.58, 3.02, 3.18 and 3.36 Å and 3 N at 2.64, 2.74 and 3.16 Å. Around a taken site of N, B–B has closed from 2.50 to 2.00 Å. The sheet bends by 0.5 Å across the cell.", "largest_moments_μB": ["La 0.44", "B 0.29", "B 0.07"], "Bader_charges_e": ["La +1.49"], "one_electron_levels_in_the_gap_eV": {"HSE06": ["0.81: up, filled, 55% on B, 26% on La, 19% on N", "1.33: up, filled, 44% on B, 36% on La, 20% on N", "3.26: up, empty, 67% on La, 18% on B, 14% on N", "3.50: up, empty, 74% on La, 15% on B, 12% on N", "3.71: up, empty, 70% on La, 20% on B, 10% on N", "3.95: up, empty, 79% on La, 11% on B, 10% on N", "4.24: up, empty, 76% on La, 17% on B, 7% on N", "4.47: up, empty, 88% on La, 8% on B", "4.64: up, empty, 80% on La, 14% on B, 5% on N", "4.75: up, empty, 82% on La, 13% on B, 5% on N", "4.80: up, empty, 85% on La, 9% on B, 6% on N", "4.89: up, empty, 89% on La, 7% on B, 5% on N", "0.93: down, filled, 55% on B, 26% on La, 19% on N", "2.91: down, empty, 47% on B, 37% on La, 16% on N", "3.44: down, empty, 66% on La, 21% on B, 13% on N", "3.72: down, empty, 73% on La, 15% on B, 11% on N", "3.90: down, empty, 71% on La, 19% on B, 10% on N", "4.08: down, empty, 78% on La, 12% on B, 10% on N", "4.44: down, empty, 78% on La, 13% on B, 8% on N", "4.73: down, empty, 83% on La, 13% on B", "4.82: down, empty, 82% on La, 13% on B, 5% on N", "4.90 (×2): down, empty, 88% on La, 8% on B"], "r²SCAN+rVV10 with spin–orbit coupling": ["0.71: filled", "0.86: filled", "1.12: filled", "2.32: empty", "2.56: empty", "2.61: empty", "2.67 (×2): empty", "2.72: empty", "2.78 (×2): empty", "2.84: empty", "2.89: empty", "2.93 (×2): empty", "2.97: empty", "3.00: empty", "3.06 (×2): empty", "3.11: empty", "3.15: empty", "3.27: empty", "3.33: empty"]}, "charge_correction_eV": 1.02, "nearest_atoms": ["La -0.01 -0.51 2.20", "B 0.18 -0.69 -0.23", "B 1.17 1.04 -0.11", "B -1.29 1.30 0.88", "N -1.14 -1.48 0.02", "N 1.17 2.53 -0.05", "N 2.49 0.47 0.12", "N 1.30 -1.62 0.06", "N -1.26 2.68 0.49", "N -2.50 0.54 0.56", "B -0.03 3.34 0.16", "B -2.47 -0.85 0.20", "B 2.57 -0.96 0.10"], "next_states_found": [{"higher_by_eV": {"HSE06": 0.05}, "net_spin_μB": 1, "structure": "One La lies 2.17 Å along the normal and 0.33 Å sideways from a site of N, with 3 B at 2.48, 2.50 and 2.58 Å and 3 N at 3.15, 3.23 and 3.33 Å. The sheet bends by 0.6 Å across the cell."}, {"higher_by_eV": {"HSE06": 0.31}, "net_spin_μB": 1, "structure": "One La lies 1.95 Å along the normal and 1.04 Å sideways from a site of N, with 5 B at 2.36, 2.67 (×2) and 3.05 (×2) Å and 4 N at 2.66 (×2) and 2.94 (×2) Å. Around a taken site of N, B–B has closed from 2.50 to 2.02 Å. The sheet bends by 0.5 Å across the cell."}]}, {"charge": 0, "method": "HSE06", "net_spin_μB": 0, "structure": "One La lies 2.10 Å along the normal and 1.04 Å sideways from a site of N, with 6 B at 2.42, 2.66, 2.85, 3.05, 3.36 and 3.49 Å and 3 N at 2.62, 2.73 and 3.06 Å. Of the host's atoms, these have drawn together: B–B from 2.50 to 1.81 Å. The sheet bends by 0.5 Å across the cell.", "Bader_charges_e": ["La +1.33"], "one_electron_levels_in_the_gap_eV": {"HSE06": ["1.88: filled, 61% on B, 22% on La, 17% on N", "2.76: filled, 52% on B, 32% on La, 16% on N", "4.29: empty, 76% on La, 13% on B, 11% on N", "4.63: empty, 65% on La, 21% on B, 13% on N", "4.88: empty, 67% on La, 20% on B, 13% on N", "5.04: empty, 57% on La, 28% on B, 15% on N", "5.35: empty, 66% on La, 18% on B, 16% on N"], "r²SCAN+rVV10 with spin–orbit coupling": ["1.74 (×2): filled", "2.51 (×2): filled", "3.78 (×2): empty", "3.88 (×2): empty", "4.01 (×2): empty", "4.10 (×2): empty", "4.14 (×2): empty", "4.23 (×2): empty", "4.27 (×2): empty", "4.34 (×2): empty", "4.43 (×2): empty", "4.52 (×2): empty"]}, "nearest_atoms": ["La 0.15 -0.50 2.09", "B 0.05 -0.62 -0.33", "B 0.95 0.95 -0.23", "B -1.43 1.26 0.87", "N -1.29 -1.47 -0.02", "N 0.99 2.50 -0.14", "N 2.31 0.44 0.14", "N 1.15 -1.63 -0.06", "N -1.42 2.66 0.47", "N -2.65 0.54 0.48", "B -2.60 -0.86 0.18", "B -0.19 3.31 0.11", "B 2.41 -0.98 0.10"], "next_states_found": [{"higher_by_eV": {"HSE06": 0.19}, "net_spin_μB": 0, "structure": "One La lies 2.20 Å along the normal and 0.27 Å sideways from a site of N, with 3 B at 2.44 and 2.49 (×2) Å and 2 N at 3.26 Å. The sheet bends by 0.7 Å across the cell."}, {"higher_by_eV": {"HSE06": 0.36}, "net_spin_μB": 2, "structure": "One La lies 2.28 Å along the normal and 1.02 Å sideways from a site of N, with 4 B at 2.54, 2.63, 3.10 and 3.28 Å and 3 N at 2.76, 2.89 and 3.29 Å. Around a taken site of N, B–B has closed from 2.50 to 1.94 Å. The sheet bends by 0.5 Å across the cell."}]}, {"charge": -1, "method": "HSE06", "net_spin_μB": 1, "structure": "One La lies 2.23 Å along the normal and 0.93 Å sideways from a site of N, with 4 B at 2.56, 2.68, 2.83 and 3.07 Å and 3 N at 2.72, 3.01 and 3.04 Å. Of the host's atoms, these have drawn together: B–B from 2.50 to 1.79 Å. The sheet bends by 0.5 Å across the cell.", "largest_moments_μB": ["La 0.90"], "Bader_charges_e": ["La +0.73"], "one_electron_levels_in_the_gap_eV": {"HSE06": ["0.43: up, filled, 84% on N, 15% on B", "2.59: up, filled, 64% on B, 21% on La, 16% on N", "3.60: up, filled, 56% on B, 28% on La, 16% on N", "4.26: up, filled, 80% on La, 11% on B, 9% on N", "5.24: up, empty, 66% on La, 20% on B, 13% on N", "5.49: up, empty, 62% on La, 22% on B, 16% on N", "5.63: up, empty, 41% on La, 34% on B, 25% on N", "0.43: down, filled, 85% on N, 15% on B", "2.65: down, filled, 65% on B, 20% on La, 16% on N", "3.64: down, filled, 58% on B, 26% on La, 17% on N", "5.33: down, empty, 56% on La, 24% on B, 21% on N", "5.66: down, empty, 57% on La, 27% on B, 16% on N"], "r²SCAN+rVV10 with spin–orbit coupling": ["0.43 (×2): filled", "2.46: filled", "2.52: filled", "3.31: filled", "3.35: filled", "3.78: filled", "4.50: empty", "4.65 (×2): empty", "4.86: empty", "4.90: empty", "4.96: empty", "5.04 (×2): empty", "5.10 (×2): empty", "5.15 (×2): empty", "5.19: empty"]}, "charge_correction_eV": 1.03, "nearest_atoms": ["La 0.21 -0.41 2.23", "B 0.86 0.84 -0.23", "B -0.02 -0.71 -0.30", "B -1.50 1.15 0.89", "N -1.36 -1.56 -0.07", "N 0.92 2.41 -0.13", "N 2.25 0.35 0.11", "N 1.08 -1.71 0.00", "N -2.72 0.45 0.44", "N -1.49 2.57 0.48", "B -0.26 3.21 0.13", "B -2.66 -0.95 0.14", "B 2.34 -1.07 0.12"], "next_states_found": [{"higher_by_eV": {"HSE06": 0.16}, "net_spin_μB": 1, "structure": "One La lies 2.33 Å along the normal from a site of N, with 3 B at 2.53 Å. The sheet bends by 0.7 Å across the cell."}, {"higher_by_eV": {"HSE06": 0.49}, "net_spin_μB": 3, "structure": "One La lies 2.32 Å along the normal and 0.71 Å sideways from a site of N, with 4 B at 2.64 (×2), 2.69 and 3.23 Å and 2 N at 3.01 Å. Around a taken site of N, B–B has closed from 2.50 to 1.97 Å. The sheet bends by 0.5 Å across the cell."}]}], "lowest_neutral_shapes_of_the_search": [{"method": "r²SCAN+rVV10, roughly, in the small cell", "above_the_lowest_eV": 0.0, "net_spin_μB": 0, "structure": "One La lies 2.09 Å along the normal and 1.07 Å sideways from a site of N, with 6 B at 2.41, 2.67, 2.90, 3.11, 3.32 and 3.45 Å and 3 N at 2.63, 2.69 and 3.14 Å. Of the host's atoms, these have drawn together: B–B from 2.50 to 1.84 Å. The sheet bends by 0.3 Å across the cell."}, {"method": "r²SCAN+rVV10, roughly, in the small cell", "above_the_lowest_eV": 0.13, "net_spin_μB": 0, "structure": "One La lies 2.14 Å along the normal and 0.46 Å sideways from a site of N, with 3 B at 2.41 and 2.49 (×2) Å and 2 N at 3.12 Å. The sheet bends by 0.3 Å across the cell."}, {"method": "r²SCAN+rVV10, roughly, in the small cell", "above_the_lowest_eV": 0.19, "net_spin_μB": 2, "structure": "One La lies 2.28 Å along the normal and 1.18 Å sideways from a site of N, with 4 B at 2.57, 2.65, 3.15 and 3.30 Å and 3 N at 2.71, 2.88 and 3.19 Å. Around a taken site of N, B–B has closed from 2.50 to 1.96 Å. The sheet bends by 0.3 Å across the cell."}, {"method": "r²SCAN+rVV10, roughly, in the small cell", "above_the_lowest_eV": 0.71, "net_spin_μB": 4, "structure": "One La lies 2.28 Å along the normal and 0.76 Å sideways from a site of N, with 4 B at 2.60 (×2), 2.91 and 3.11 Å and 2 N at 2.92 Å. The sheet bends by 0.2 Å across the cell."}], "the_same_neutral_atoms_as_another_defect": {"lower_by_eV": {"HSE06": 0.89, "r²SCAN+rVV10": 1.1}, "method": "HSE06", "net_spin_μB": 0, "structure": "One B lies 0.93 Å along the normal and 0.19 Å sideways from a site of N, with 2 B at 1.58 Å and 1 La at 2.73 Å. One La lies 1.48 Å along the normal and 0.70 Å sideways from a site of N, with 4 N at 2.24 (×2) and 3.03 (×2) Å and 7 B at 2.73, 2.81 (×2), 2.98 (×2) and 3.34 (×2) Å. A site of B is empty, and around it N–N is 2.69 Å, against 2.50 Å in the perfect sheet. Those two sites are 1.44 Å apart. The sheet bends by 0.5 Å across the cell."}, "run_times": ["r²SCAN+rVV10 single point in our DFT code (50 atoms): 9 s on 4 vCPUs (AMD EPYC).", "r²SCAN+rVV10 rough relaxations of the search, up to eight in turn, in our DFT code, 25 runs (50 atoms): 55 to 2,871 s each on 4 vCPUs (AMD EPYC 9755).", "relaxations with a learned potential, and not DFT (50 atoms): 16 s on one shared H100.", "r²SCAN+rVV10 single point in our DFT code, 6 runs (162 atoms): 28 to 160 s each on 16 vCPUs (AMD EPYC, AMD EPYC 9755).", "r²SCAN+rVV10 relaxation in our DFT code, 22 runs (162 atoms): 156 to 2,129 s each on 16 vCPUs (AMD EPYC 9755, Intel Xeon 6975P-C).", "HSE06 single point in our DFT code (162 atoms): 16 s on one H200.", "HSE06 relaxation in our DFT code, 21 runs (162 atoms): 14 to 56 s each on one H100.", "r²SCAN+rVV10 search for a lower electronic state in our DFT code, 5 runs (162 atoms): 292 to 420 s each on 16 vCPUs (AMD EPYC 9755, Intel Xeon 6975P-C).", "HSE06 search for a lower electronic state in our DFT code, 7 runs (162 atoms): 28 to 42 s each on one H100.", "screened hybrid single point in our DFT code (162 atoms): 33 s on one H200.", "screened hybrid single point with a search for a lower electronic state in our DFT code, 4 runs (162 atoms): 39 to 113 s each on one H100.", "rev-vdW-DF2 single point in our DFT code (162 atoms): 27 s on 16 vCPUs (AMD EPYC).", "rev-vdW-DF2 relaxation with a search for a lower electronic state in our DFT code, 4 runs (162 atoms): 246 to 505 s each on 16 vCPUs (AMD EPYC 9755).", "r²SCAN+rVV10 spin–orbit single point in our DFT code (162 atoms): 14 s on one H200.", "r²SCAN+rVV10 spin–orbit single point with a search for a lower electronic state in our DFT code, 4 runs (162 atoms): 11 to 27 s each on one H100.", "r²SCAN+rVV10 single point in our DFT code (288 atoms): 11 s on one H200.", "r²SCAN+rVV10 relaxation in our DFT code, 4 runs (288 atoms): 18 to 64 s each on one H100."]}